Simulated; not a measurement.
{"series": "On α-cristobalite SiO₂(101) with 4.9 F per nm², AlL₃ hands one L to one Si atom, and leaves with one of the surface's halogen atoms", "what_changes": "the ligand L", "about": "These values are gathered from the members' own records, and the series may have further members that aren't given here. A pair of members is compared in the methods that have both. The methods disagree on it if two put it in opposite orders, each by more than any stated margin, and it's otherwise too close to tell if one is within that margin. Signs are counted likewise. A percentage is null where the mean size is within the margin. Agreement between methods doesn't show that they're right.", "quantities": [{"quantity": "the barrier from the lowest earlier minimum on the surface to the saddle, in eV", "methods_and_checks": [{"for": ["CH₃", "Cl"], "about": "A model of a step in thermal atomic layer etching. Materials and reagents are varied systematically, so this pair needn't be a known or workable etch. A star marks what is bound to the surface. Each gas is the one written molecule, though some would condense or form dimers, as those of Al and Ga do strongly. Plane-wave PAW DFT on slabs in the DFT code, with no zero-point terms. A learned potential proposed the structures, r²SCAN+rVV10 converged them, and any other method is a single point on those. This sort missed our check against the temperatures at which chlorosilanes begin to exchange Cl for F on fluoride powders, which tests only an order. Over 14 cases, the path's highest point over the free reagent in r²SCAN+rVV10 put 16 of 22 like pairs (73%) in the measured order, where the mark was 75% and chance gives 50%. No other reagent or sort of surface was tested. Si(CH₃)₄, which doesn't react, lay above SiCl₄ on 5 of the 5 fluorides that have both values, where the mark was 5 of 6. No single step's measured barrier was found. RPBE has no dispersion term, so can put a state that dispersion binds, as it does a large adsorbed molecule, far too high. The methods' agreement is therefore also counted without it. A value “on a cluster” is a hybrid's on the slab, corrected to the named method on a cluster that is cut from it, and so isn't independent of that hybrid's. A search with twice the effort and another seed led DFT to a highest saddle or a product over 0.1 eV lower in 8 of 28 repeated cases (by up to 1.19 eV), and to another sort of outcome in 3. On bare oxides alone, it found a lower one in 4 of 7. "}, {"for": ["C₂H₅"], "about": "A model of a step in thermal atomic layer etching. Materials and reagents are varied systematically, so this pair needn't be a known or workable etch. A star marks what is bound to the surface. Each gas is the one written molecule, though some would condense or form dimers, as those of Al and Ga do strongly. Plane-wave PAW DFT on slabs in the DFT code, with no zero-point terms. A learned potential proposed the structures, r²SCAN+rVV10 converged them, and any other method is a single point on those. This sort missed our check against the temperatures at which chlorosilanes begin to exchange Cl for F on fluoride powders, which tests only an order. Over 14 cases, the path's highest point over the free reagent in r²SCAN+rVV10 put 16 of 22 like pairs (73%) in the measured order, where the mark was 75% and chance gives 50%. No other reagent or sort of surface was tested. Si(CH₃)₄, which doesn't react, lay above SiCl₄ on 5 of the 5 fluorides that have both values, where the mark was 5 of 6. No single step's measured barrier was found. RPBE has no dispersion term, so can put a state that dispersion binds, as it does a large adsorbed molecule, far too high. The methods' agreement is therefore also counted without it. A search with twice the effort and another seed led DFT to a highest saddle or a product over 0.1 eV lower in 8 of 28 repeated cases (by up to 1.19 eV), and to another sort of outcome in 3. On bare oxides alone, it found a lower one in 4 of 7. "}], "members": [{"member": "CH₃", "note": "F* + Al(CH₃)₃ → CH₃* + AlF(CH₃)₂. Al goes to a terminal F of the same Si atom. The Al–F bond is already made at the path's start, and its forming may have a barrier.", "r²SCAN+rVV10": 0.59, "CCSD(T) on a cluster": 0.72, "HSE06-D3(BJ)": 0.62, "rev-vdW-DF2": 0.59, "RPBE": 0.79, "ωB97M-V": 0.63}, {"member": "Cl", "note": "F* + AlCl₃ → Cl* + AlFCl₂. Al goes to a terminal F of the same Si atom. The Al–F bond is already made at the path's start, and its forming may have a barrier. In r²SCAN+rVV10 this path's own products lie 0.1 eV above the saddle.", "r²SCAN+rVV10": 0.89, "CCSD(T) on a cluster": 1.0, "HSE06-D3(BJ)": 0.89, "rev-vdW-DF2": 0.82, "RPBE": 0.92, "ωB97M-V": 0.91}, {"member": "C₂H₅", "note": "F* + Al(C₂H₅)₃ → C₂H₅* + AlF(C₂H₅)₂. Al goes to a terminal F of the same Si atom. The Al–F bond is already made at the path's start, and its forming may have a barrier.", "r²SCAN+rVV10": 0.73, "HSE06-D3(BJ)": 0.81, "rev-vdW-DF2": 0.77, "RPBE": 1.2, "ωB97M-V": 0.77}], "agreement": {"margin": 0.03, "all methods but CCSD(T) on a cluster and RPBE": {"on_each_member's_sign": {"agree": 3, "disagree": 0}, "on_each_pair's_order": {"agree": 3, "disagree": 0}}, "all methods": {"on_each_member's_sign": {"agree": 3, "disagree": 0}, "on_each_pair's_order": {"agree": 2, "disagree": 1}}, "HSE06-D3(BJ) against r²SCAN+rVV10": {"on_each_member's_sign": {"agree": 3, "disagree": 0}, "on_each_pair's_order": {"agree": 3, "disagree": 0}, "mean_difference": 0.0367, "mean_absolute_difference_as_percent_of_the_mean_size": 5.0, "mean_absolute_difference_in_changes_between_members_as_percent_of_their_mean_size": 26.7}, "rev-vdW-DF2 against r²SCAN+rVV10": {"on_each_member's_sign": {"agree": 3, "disagree": 0}, "on_each_pair's_order": {"agree": 3, "disagree": 0}, "mean_difference": -0.01, "mean_absolute_difference_as_percent_of_the_mean_size": 5.0, "mean_absolute_difference_in_changes_between_members_as_percent_of_their_mean_size": 36.7}, "ωB97M-V against r²SCAN+rVV10": {"on_each_member's_sign": {"agree": 3, "disagree": 0}, "on_each_pair's_order": {"agree": 3, "disagree": 0}, "mean_difference": 0.0333, "mean_absolute_difference_as_percent_of_the_mean_size": 4.5, "mean_absolute_difference_in_changes_between_members_as_percent_of_their_mean_size": 6.7}, "RPBE against r²SCAN+rVV10": {"on_each_member's_sign": {"agree": 3, "disagree": 0}, "on_each_pair's_order": {"agree": 2, "disagree": 1}, "mean_difference": 0.233, "mean_absolute_difference_as_percent_of_the_mean_size": 31.7, "mean_absolute_difference_in_changes_between_members_as_percent_of_their_mean_size": 146.7}, "CCSD(T) on a cluster against r²SCAN+rVV10": {"on_each_member's_sign": {"agree": 2, "disagree": 0}, "on_each_pair's_order": {"agree": 1, "disagree": 0}, "mean_difference": 0.12, "mean_absolute_difference_as_percent_of_the_mean_size": 16.2, "mean_absolute_difference_in_changes_between_members_as_percent_of_their_mean_size": 6.7}}}, {"quantity": "the largest rise on the whole way from the reactants to the products, any desorption included, in eV", "methods_and_checks": [{"for": ["CH₃", "Cl"], "about": "A model of a step in thermal atomic layer etching. Materials and reagents are varied systematically, so this pair needn't be a known or workable etch. A star marks what is bound to the surface. Each gas is the one written molecule, though some would condense or form dimers, as those of Al and Ga do strongly. Plane-wave PAW DFT on slabs in the DFT code, with no zero-point terms. A learned potential proposed the structures, r²SCAN+rVV10 converged them, and any other method is a single point on those. This sort missed our check against the temperatures at which chlorosilanes begin to exchange Cl for F on fluoride powders, which tests only an order. Over 14 cases, the path's highest point over the free reagent in r²SCAN+rVV10 put 16 of 22 like pairs (73%) in the measured order, where the mark was 75% and chance gives 50%. No other reagent or sort of surface was tested. Si(CH₃)₄, which doesn't react, lay above SiCl₄ on 5 of the 5 fluorides that have both values, where the mark was 5 of 6. No single step's measured barrier was found. RPBE has no dispersion term, so can put a state that dispersion binds, as it does a large adsorbed molecule, far too high. The methods' agreement is therefore also counted without it. A value “on a cluster” is a hybrid's on the slab, corrected to the named method on a cluster that is cut from it, and so isn't independent of that hybrid's. A search with twice the effort and another seed led DFT to a highest saddle or a product over 0.1 eV lower in 8 of 28 repeated cases (by up to 1.19 eV), and to another sort of outcome in 3. On bare oxides alone, it found a lower one in 4 of 7. "}, {"for": ["C₂H₅"], "about": "A model of a step in thermal atomic layer etching. Materials and reagents are varied systematically, so this pair needn't be a known or workable etch. A star marks what is bound to the surface. Each gas is the one written molecule, though some would condense or form dimers, as those of Al and Ga do strongly. Plane-wave PAW DFT on slabs in the DFT code, with no zero-point terms. A learned potential proposed the structures, r²SCAN+rVV10 converged them, and any other method is a single point on those. This sort missed our check against the temperatures at which chlorosilanes begin to exchange Cl for F on fluoride powders, which tests only an order. Over 14 cases, the path's highest point over the free reagent in r²SCAN+rVV10 put 16 of 22 like pairs (73%) in the measured order, where the mark was 75% and chance gives 50%. No other reagent or sort of surface was tested. Si(CH₃)₄, which doesn't react, lay above SiCl₄ on 5 of the 5 fluorides that have both values, where the mark was 5 of 6. No single step's measured barrier was found. RPBE has no dispersion term, so can put a state that dispersion binds, as it does a large adsorbed molecule, far too high. The methods' agreement is therefore also counted without it. A search with twice the effort and another seed led DFT to a highest saddle or a product over 0.1 eV lower in 8 of 28 repeated cases (by up to 1.19 eV), and to another sort of outcome in 3. On bare oxides alone, it found a lower one in 4 of 7. "}], "members": [{"member": "CH₃", "note": "F* + Al(CH₃)₃ → CH₃* + AlF(CH₃)₂. Al goes to a terminal F of the same Si atom. The Al–F bond is already made at the path's start, and its forming may have a barrier.", "r²SCAN+rVV10": 0.69, "CCSD(T) on a cluster": 0.72, "HSE06-D3(BJ)": 0.64, "rev-vdW-DF2": 0.59, "RPBE": 0.96, "ωB97M-V": 0.66}, {"member": "Cl", "note": "F* + AlCl₃ → Cl* + AlFCl₂. Al goes to a terminal F of the same Si atom. The Al–F bond is already made at the path's start, and its forming may have a barrier. In r²SCAN+rVV10 this path's own products lie 0.1 eV above the saddle.", "r²SCAN+rVV10": 1.02, "CCSD(T) on a cluster": 1.0, "HSE06-D3(BJ)": 1.0, "rev-vdW-DF2": 0.82, "RPBE": 0.93, "ωB97M-V": 0.99}, {"member": "C₂H₅", "note": "F* + Al(C₂H₅)₃ → C₂H₅* + AlF(C₂H₅)₂. Al goes to a terminal F of the same Si atom. The Al–F bond is already made at the path's start, and its forming may have a barrier.", "r²SCAN+rVV10": 0.73, "HSE06-D3(BJ)": 0.81, "rev-vdW-DF2": 0.77, "RPBE": 1.57, "ωB97M-V": 0.77}], "agreement": {"margin": 0.03, "all methods but CCSD(T) on a cluster and RPBE": {"on_each_member's_sign": {"agree": 3, "disagree": 0}, "on_each_pair's_order": {"agree": 3, "disagree": 0}}, "all methods": {"on_each_member's_sign": {"agree": 3, "disagree": 0}, "on_each_pair's_order": {"agree": 1, "disagree": 1, "too_close_to_tell": 1}}, "HSE06-D3(BJ) against r²SCAN+rVV10": {"on_each_member's_sign": {"agree": 3, "disagree": 0}, "on_each_pair's_order": {"agree": 3, "disagree": 0}, "mean_difference": 0.00333, "mean_absolute_difference_as_percent_of_the_mean_size": 6.1, "mean_absolute_difference_in_changes_between_members_as_percent_of_their_mean_size": 39.4}, "rev-vdW-DF2 against r²SCAN+rVV10": {"on_each_member's_sign": {"agree": 3, "disagree": 0}, "on_each_pair's_order": {"agree": 3, "disagree": 0}, "mean_difference": -0.0867, "mean_absolute_difference_as_percent_of_the_mean_size": 13.9, "mean_absolute_difference_in_changes_between_members_as_percent_of_their_mean_size": 72.7}, "ωB97M-V against r²SCAN+rVV10": {"on_each_member's_sign": {"agree": 3, "disagree": 0}, "on_each_pair's_order": {"agree": 3, "disagree": 0}, "mean_difference": -0.00667, "mean_absolute_difference_as_percent_of_the_mean_size": 4.1, "mean_absolute_difference_in_changes_between_members_as_percent_of_their_mean_size": 21.2}, "RPBE against r²SCAN+rVV10": {"on_each_member's_sign": {"agree": 3, "disagree": 0}, "on_each_pair's_order": {"agree": 1, "disagree": 1, "too_close_to_tell": 1}, "mean_difference": 0.34, "mean_absolute_difference_as_percent_of_the_mean_size": 49.2, "mean_absolute_difference_in_changes_between_members_as_percent_of_their_mean_size": 281.8}, "CCSD(T) on a cluster against r²SCAN+rVV10": {"on_each_member's_sign": {"agree": 2, "disagree": 0}, "on_each_pair's_order": {"agree": 1, "disagree": 0}, "mean_difference": 0.005, "mean_absolute_difference_as_percent_of_the_mean_size": 2.9, "mean_absolute_difference_in_changes_between_members_as_percent_of_their_mean_size": 15.2}}}, {"quantity": "the saddle's energy from the gas, in eV", "methods_and_checks": [{"for": ["CH₃", "Cl"], "about": "A model of a step in thermal atomic layer etching. Materials and reagents are varied systematically, so this pair needn't be a known or workable etch. A star marks what is bound to the surface. Each gas is the one written molecule, though some would condense or form dimers, as those of Al and Ga do strongly. Plane-wave PAW DFT on slabs in the DFT code, with no zero-point terms. A learned potential proposed the structures, r²SCAN+rVV10 converged them, and any other method is a single point on those. This sort missed our check against the temperatures at which chlorosilanes begin to exchange Cl for F on fluoride powders, which tests only an order. Over 14 cases, the path's highest point over the free reagent in r²SCAN+rVV10 put 16 of 22 like pairs (73%) in the measured order, where the mark was 75% and chance gives 50%. No other reagent or sort of surface was tested. Si(CH₃)₄, which doesn't react, lay above SiCl₄ on 5 of the 5 fluorides that have both values, where the mark was 5 of 6. No single step's measured barrier was found. RPBE has no dispersion term, so can put a state that dispersion binds, as it does a large adsorbed molecule, far too high. The methods' agreement is therefore also counted without it. A value “on a cluster” is a hybrid's on the slab, corrected to the named method on a cluster that is cut from it, and so isn't independent of that hybrid's. A search with twice the effort and another seed led DFT to a highest saddle or a product over 0.1 eV lower in 8 of 28 repeated cases (by up to 1.19 eV), and to another sort of outcome in 3. On bare oxides alone, it found a lower one in 4 of 7. "}, {"for": ["C₂H₅"], "about": "A model of a step in thermal atomic layer etching. Materials and reagents are varied systematically, so this pair needn't be a known or workable etch. A star marks what is bound to the surface. Each gas is the one written molecule, though some would condense or form dimers, as those of Al and Ga do strongly. Plane-wave PAW DFT on slabs in the DFT code, with no zero-point terms. A learned potential proposed the structures, r²SCAN+rVV10 converged them, and any other method is a single point on those. This sort missed our check against the temperatures at which chlorosilanes begin to exchange Cl for F on fluoride powders, which tests only an order. Over 14 cases, the path's highest point over the free reagent in r²SCAN+rVV10 put 16 of 22 like pairs (73%) in the measured order, where the mark was 75% and chance gives 50%. No other reagent or sort of surface was tested. Si(CH₃)₄, which doesn't react, lay above SiCl₄ on 5 of the 5 fluorides that have both values, where the mark was 5 of 6. No single step's measured barrier was found. RPBE has no dispersion term, so can put a state that dispersion binds, as it does a large adsorbed molecule, far too high. The methods' agreement is therefore also counted without it. A search with twice the effort and another seed led DFT to a highest saddle or a product over 0.1 eV lower in 8 of 28 repeated cases (by up to 1.19 eV), and to another sort of outcome in 3. On bare oxides alone, it found a lower one in 4 of 7. "}], "members": [{"member": "CH₃", "note": "F* + Al(CH₃)₃ → CH₃* + AlF(CH₃)₂. Al goes to a terminal F of the same Si atom. The Al–F bond is already made at the path's start, and its forming may have a barrier.", "r²SCAN+rVV10": 0.11, "CCSD(T) on a cluster": 0.26, "HSE06-D3(BJ)": 0.13, "rev-vdW-DF2": 0.22, "RPBE": 0.96, "ωB97M-V": 0.15}, {"member": "Cl", "note": "F* + AlCl₃ → Cl* + AlFCl₂. Al goes to a terminal F of the same Si atom. The Al–F bond is already made at the path's start, and its forming may have a barrier. In r²SCAN+rVV10 this path's own products lie 0.1 eV above the saddle.", "r²SCAN+rVV10": 0.18, "CCSD(T) on a cluster": 0.33, "HSE06-D3(BJ)": 0.16, "rev-vdW-DF2": 0.27, "RPBE": 0.93, "ωB97M-V": 0.2}, {"member": "C₂H₅", "note": "F* + Al(C₂H₅)₃ → C₂H₅* + AlF(C₂H₅)₂. Al goes to a terminal F of the same Si atom. The Al–F bond is already made at the path's start, and its forming may have a barrier.", "r²SCAN+rVV10": 0.05, "HSE06-D3(BJ)": 0.12, "rev-vdW-DF2": 0.23, "RPBE": 1.57, "ωB97M-V": 0.07}], "agreement": {"margin": 0.03, "all methods but CCSD(T) on a cluster and RPBE": {"on_each_member's_sign": {"agree": 3, "disagree": 0}, "on_each_pair's_order": {"agree": 1, "disagree": 0, "too_close_to_tell": 2}}, "all methods": {"on_each_member's_sign": {"agree": 3, "disagree": 0}, "on_each_pair's_order": {"agree": 0, "disagree": 2, "too_close_to_tell": 1}}, "HSE06-D3(BJ) against r²SCAN+rVV10": {"on_each_member's_sign": {"agree": 3, "disagree": 0}, "on_each_pair's_order": {"agree": 1, "disagree": 0, "too_close_to_tell": 2}, "mean_difference": 0.0233, "mean_absolute_difference_as_percent_of_the_mean_size": 32.4, "mean_absolute_difference_in_changes_between_members_as_percent_of_their_mean_size": 69.2}, "rev-vdW-DF2 against r²SCAN+rVV10": {"on_each_member's_sign": {"agree": 3, "disagree": 0}, "on_each_pair's_order": {"agree": 2, "disagree": 0, "too_close_to_tell": 1}, "mean_difference": 0.127, "mean_absolute_difference_as_percent_of_the_mean_size": 111.8, "mean_absolute_difference_in_changes_between_members_as_percent_of_their_mean_size": 69.2}, "ωB97M-V against r²SCAN+rVV10": {"on_each_member's_sign": {"agree": 3, "disagree": 0}, "on_each_pair's_order": {"agree": 3, "disagree": 0}, "mean_difference": 0.0267, "mean_absolute_difference_as_percent_of_the_mean_size": 23.5, "mean_absolute_difference_in_changes_between_members_as_percent_of_their_mean_size": 15.4}, "RPBE against r²SCAN+rVV10": {"on_each_member's_sign": {"agree": 3, "disagree": 0}, "on_each_pair's_order": {"agree": 0, "disagree": 2, "too_close_to_tell": 1}, "mean_difference": 1.04, "mean_absolute_difference_as_percent_of_the_mean_size": 917.6, "mean_absolute_difference_in_changes_between_members_as_percent_of_their_mean_size": 592.3}, "CCSD(T) on a cluster against r²SCAN+rVV10": {"on_each_member's_sign": {"agree": 2, "disagree": 0}, "on_each_pair's_order": {"agree": 1, "disagree": 0}, "mean_difference": 0.15, "mean_absolute_difference_as_percent_of_the_mean_size": 103.4, "mean_absolute_difference_in_changes_between_members_as_percent_of_their_mean_size": 0.0}}}, {"quantity": "the adsorption energy, in eV", "methods_and_checks": [{"for": ["CH₃", "Cl"], "about": "A model of a step in thermal atomic layer etching. Materials and reagents are varied systematically, so this pair needn't be a known or workable etch. A star marks what is bound to the surface. Each gas is the one written molecule, though some would condense or form dimers, as those of Al and Ga do strongly. Plane-wave PAW DFT on slabs in the DFT code, with no zero-point terms. A learned potential proposed the structures, r²SCAN+rVV10 converged them, and any other method is a single point on those. This sort missed our check against the temperatures at which chlorosilanes begin to exchange Cl for F on fluoride powders, which tests only an order. Over 14 cases, the path's highest point over the free reagent in r²SCAN+rVV10 put 16 of 22 like pairs (73%) in the measured order, where the mark was 75% and chance gives 50%. No other reagent or sort of surface was tested. Si(CH₃)₄, which doesn't react, lay above SiCl₄ on 5 of the 5 fluorides that have both values, where the mark was 5 of 6. No single step's measured barrier was found. RPBE has no dispersion term, so can put a state that dispersion binds, as it does a large adsorbed molecule, far too high. The methods' agreement is therefore also counted without it. A value “on a cluster” is a hybrid's on the slab, corrected to the named method on a cluster that is cut from it, and so isn't independent of that hybrid's. A search with twice the effort and another seed led DFT to a highest saddle or a product over 0.1 eV lower in 8 of 28 repeated cases (by up to 1.19 eV), and to another sort of outcome in 3. On bare oxides alone, it found a lower one in 4 of 7. "}, {"for": ["C₂H₅"], "about": "A model of a step in thermal atomic layer etching. Materials and reagents are varied systematically, so this pair needn't be a known or workable etch. A star marks what is bound to the surface. Each gas is the one written molecule, though some would condense or form dimers, as those of Al and Ga do strongly. Plane-wave PAW DFT on slabs in the DFT code, with no zero-point terms. A learned potential proposed the structures, r²SCAN+rVV10 converged them, and any other method is a single point on those. This sort missed our check against the temperatures at which chlorosilanes begin to exchange Cl for F on fluoride powders, which tests only an order. Over 14 cases, the path's highest point over the free reagent in r²SCAN+rVV10 put 16 of 22 like pairs (73%) in the measured order, where the mark was 75% and chance gives 50%. No other reagent or sort of surface was tested. Si(CH₃)₄, which doesn't react, lay above SiCl₄ on 5 of the 5 fluorides that have both values, where the mark was 5 of 6. No single step's measured barrier was found. RPBE has no dispersion term, so can put a state that dispersion binds, as it does a large adsorbed molecule, far too high. The methods' agreement is therefore also counted without it. A search with twice the effort and another seed led DFT to a highest saddle or a product over 0.1 eV lower in 8 of 28 repeated cases (by up to 1.19 eV), and to another sort of outcome in 3. On bare oxides alone, it found a lower one in 4 of 7. "}], "members": [{"member": "CH₃", "note": "F* + Al(CH₃)₃ → CH₃* + AlF(CH₃)₂. The gas is bound as an adduct, by its Al to the surface's F.", "r²SCAN+rVV10": -0.49, "CCSD(T) on a cluster": -0.46, "HSE06-D3(BJ)": -0.49, "rev-vdW-DF2": -0.38, "RPBE": 0.17, "ωB97M-V": -0.49}, {"member": "Cl", "note": "F* + AlCl₃ → Cl* + AlFCl₂. The gas is bound as an adduct, by its Al to the surface's F.", "r²SCAN+rVV10": -0.71, "CCSD(T) on a cluster": -0.67, "HSE06-D3(BJ)": -0.74, "rev-vdW-DF2": -0.55, "RPBE": 0.01, "ωB97M-V": -0.71}, {"member": "C₂H₅", "note": "F* + Al(C₂H₅)₃ → C₂H₅* + AlF(C₂H₅)₂. The gas is bound as an adduct, by its Al to the surface's F.", "r²SCAN+rVV10": -0.68, "HSE06-D3(BJ)": -0.69, "rev-vdW-DF2": -0.54, "RPBE": 0.37, "ωB97M-V": -0.7}], "agreement": {"margin": 0.03, "all methods but CCSD(T) on a cluster and RPBE": {"on_each_member's_sign": {"agree": 3, "disagree": 0}, "on_each_pair's_order": {"agree": 2, "disagree": 0, "too_close_to_tell": 1}}, "all methods": {"on_each_member's_sign": {"agree": 0, "disagree": 2, "too_close_to_tell": 1}, "on_each_pair's_order": {"agree": 1, "disagree": 1, "too_close_to_tell": 1}}, "HSE06-D3(BJ) against r²SCAN+rVV10": {"on_each_member's_sign": {"agree": 3, "disagree": 0}, "on_each_pair's_order": {"agree": 2, "disagree": 0, "too_close_to_tell": 1}, "mean_difference": -0.0133, "mean_absolute_difference_as_percent_of_the_mean_size": 2.1, "mean_absolute_difference_in_changes_between_members_as_percent_of_their_mean_size": 13.6}, "rev-vdW-DF2 against r²SCAN+rVV10": {"on_each_member's_sign": {"agree": 3, "disagree": 0}, "on_each_pair's_order": {"agree": 2, "disagree": 0, "too_close_to_tell": 1}, "mean_difference": 0.137, "mean_absolute_difference_as_percent_of_the_mean_size": 21.8, "mean_absolute_difference_in_changes_between_members_as_percent_of_their_mean_size": 22.7}, "ωB97M-V against r²SCAN+rVV10": {"on_each_member's_sign": {"agree": 3, "disagree": 0}, "on_each_pair's_order": {"agree": 2, "disagree": 0, "too_close_to_tell": 1}, "mean_difference": -0.00667, "mean_absolute_difference_as_percent_of_the_mean_size": 1.1, "mean_absolute_difference_in_changes_between_members_as_percent_of_their_mean_size": 9.1}, "RPBE against r²SCAN+rVV10": {"on_each_member's_sign": {"agree": 0, "disagree": 2, "too_close_to_tell": 1}, "on_each_pair's_order": {"agree": 1, "disagree": 1, "too_close_to_tell": 1}, "mean_difference": 0.81, "mean_absolute_difference_as_percent_of_the_mean_size": 129.3, "mean_absolute_difference_in_changes_between_members_as_percent_of_their_mean_size": 177.3}, "CCSD(T) on a cluster against r²SCAN+rVV10": {"on_each_member's_sign": {"agree": 2, "disagree": 0}, "on_each_pair's_order": {"agree": 1, "disagree": 0}, "mean_difference": 0.035, "mean_absolute_difference_as_percent_of_the_mean_size": 5.8, "mean_absolute_difference_in_changes_between_members_as_percent_of_their_mean_size": 4.5}}}, {"quantity": "the reaction energy, in eV", "methods_and_checks": [{"for": ["CH₃", "Cl"], "about": "A model of a step in thermal atomic layer etching. Materials and reagents are varied systematically, so this pair needn't be a known or workable etch. A star marks what is bound to the surface. Each gas is the one written molecule, though some would condense or form dimers, as those of Al and Ga do strongly. Plane-wave PAW DFT on slabs in the DFT code, with no zero-point terms. A learned potential proposed the structures, r²SCAN+rVV10 converged them, and any other method is a single point on those. This sort missed our check against the temperatures at which chlorosilanes begin to exchange Cl for F on fluoride powders, which tests only an order. Over 14 cases, the path's highest point over the free reagent in r²SCAN+rVV10 put 16 of 22 like pairs (73%) in the measured order, where the mark was 75% and chance gives 50%. No other reagent or sort of surface was tested. Si(CH₃)₄, which doesn't react, lay above SiCl₄ on 5 of the 5 fluorides that have both values, where the mark was 5 of 6. No single step's measured barrier was found. RPBE has no dispersion term, so can put a state that dispersion binds, as it does a large adsorbed molecule, far too high. The methods' agreement is therefore also counted without it. A value “on a cluster” is a hybrid's on the slab, corrected to the named method on a cluster that is cut from it, and so isn't independent of that hybrid's. A search with twice the effort and another seed led DFT to a highest saddle or a product over 0.1 eV lower in 8 of 28 repeated cases (by up to 1.19 eV), and to another sort of outcome in 3. On bare oxides alone, it found a lower one in 4 of 7. "}, {"for": ["C₂H₅"], "about": "A model of a step in thermal atomic layer etching. Materials and reagents are varied systematically, so this pair needn't be a known or workable etch. A star marks what is bound to the surface. Each gas is the one written molecule, though some would condense or form dimers, as those of Al and Ga do strongly. Plane-wave PAW DFT on slabs in the DFT code, with no zero-point terms. A learned potential proposed the structures, r²SCAN+rVV10 converged them, and any other method is a single point on those. This sort missed our check against the temperatures at which chlorosilanes begin to exchange Cl for F on fluoride powders, which tests only an order. Over 14 cases, the path's highest point over the free reagent in r²SCAN+rVV10 put 16 of 22 like pairs (73%) in the measured order, where the mark was 75% and chance gives 50%. No other reagent or sort of surface was tested. Si(CH₃)₄, which doesn't react, lay above SiCl₄ on 5 of the 5 fluorides that have both values, where the mark was 5 of 6. No single step's measured barrier was found. RPBE has no dispersion term, so can put a state that dispersion binds, as it does a large adsorbed molecule, far too high. The methods' agreement is therefore also counted without it. A search with twice the effort and another seed led DFT to a highest saddle or a product over 0.1 eV lower in 8 of 28 repeated cases (by up to 1.19 eV), and to another sort of outcome in 3. On bare oxides alone, it found a lower one in 4 of 7. "}], "members": [{"member": "CH₃", "note": "F* + Al(CH₃)₃ → CH₃* + AlF(CH₃)₂.", "r²SCAN+rVV10": -0.74, "CCSD(T) on a cluster": -0.74, "HSE06-D3(BJ)": -0.77, "rev-vdW-DF2": -0.82, "RPBE": -0.71, "ωB97M-V": -0.77}, {"member": "Cl", "note": "F* + AlCl₃ → Cl* + AlFCl₂.", "r²SCAN+rVV10": 0.3, "CCSD(T) on a cluster": 0.3, "HSE06-D3(BJ)": 0.26, "rev-vdW-DF2": 0.24, "RPBE": 0.31, "ωB97M-V": 0.28}, {"member": "C₂H₅", "note": "F* + Al(C₂H₅)₃ → C₂H₅* + AlF(C₂H₅)₂.", "r²SCAN+rVV10": -0.84, "HSE06-D3(BJ)": -0.88, "rev-vdW-DF2": -0.91, "RPBE": -0.77, "ωB97M-V": -0.87}], "agreement": {"margin": 0.03, "all methods but CCSD(T) on a cluster and RPBE": {"on_each_member's_sign": {"agree": 3, "disagree": 0}, "on_each_pair's_order": {"agree": 3, "disagree": 0}}, "all methods": {"on_each_member's_sign": {"agree": 3, "disagree": 0}, "on_each_pair's_order": {"agree": 3, "disagree": 0}}, "HSE06-D3(BJ) against r²SCAN+rVV10": {"on_each_member's_sign": {"agree": 3, "disagree": 0}, "on_each_pair's_order": {"agree": 3, "disagree": 0}, "mean_difference": -0.0367, "mean_absolute_difference_as_percent_of_the_mean_size": 5.9, "mean_absolute_difference_in_changes_between_members_as_percent_of_their_mean_size": 0.9}, "rev-vdW-DF2 against r²SCAN+rVV10": {"on_each_member's_sign": {"agree": 3, "disagree": 0}, "on_each_pair's_order": {"agree": 3, "disagree": 0}, "mean_difference": -0.07, "mean_absolute_difference_as_percent_of_the_mean_size": 11.2, "mean_absolute_difference_in_changes_between_members_as_percent_of_their_mean_size": 1.8}, "ωB97M-V against r²SCAN+rVV10": {"on_each_member's_sign": {"agree": 3, "disagree": 0}, "on_each_pair's_order": {"agree": 3, "disagree": 0}, "mean_difference": -0.0267, "mean_absolute_difference_as_percent_of_the_mean_size": 4.3, "mean_absolute_difference_in_changes_between_members_as_percent_of_their_mean_size": 0.9}, "RPBE against r²SCAN+rVV10": {"on_each_member's_sign": {"agree": 3, "disagree": 0}, "on_each_pair's_order": {"agree": 3, "disagree": 0}, "mean_difference": 0.0367, "mean_absolute_difference_as_percent_of_the_mean_size": 5.9, "mean_absolute_difference_in_changes_between_members_as_percent_of_their_mean_size": 5.3}, "CCSD(T) on a cluster against r²SCAN+rVV10": {"on_each_member's_sign": {"agree": 2, "disagree": 0}, "on_each_pair's_order": {"agree": 1, "disagree": 0}, "mean_difference": 0.0, "mean_absolute_difference_as_percent_of_the_mean_size": 0.0, "mean_absolute_difference_in_changes_between_members_as_percent_of_their_mean_size": 0.0}}}]}